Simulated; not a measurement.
{"formula": "Y3Au2Si3", "space_group": "Cmcm", "property": "electric field gradients and quadrupole couplings", "method": {"name": "r²SCAN", "program": "dft", "known_error": "These runs use the DFT code's usual PAW data, as the ground state did."}, "notes": ["The gradients are for atoms at rest. Vzz is the tensor's principal value of largest size. A coupling is the size of eQVzz/h, for the isotope's tabulated quadrupole moment Q (Stone, IAEA, INDC(NDS)-0833, 2021). A site's number counts its element's sites in the structure's order.", "Spin–orbit coupling is left out, which can move the gradients at and beside Au. In our tests it moved some heavy elements' by next to nothing, and Bi's in Bi₂Se₃ by over half.", "The gradients are those of the magnetic state, whose order, uneven filling of the orbitals or slight distortion can give a site a gradient or an asymmetry that the structure's symmetry forbids. Where it makes a site's atoms differ, the largest is given. An NQR line leaves out the hyperfine field of that order, which would split it.", "The remaining notes are on the crystal's structure and ground state.", "r²SCAN can give a metal moments that are too large, or that the real one lacks, and can choose the wrong order."], "caution": "Some of these results are doubtful; see the notes after them.", "structure": {"cell": {"a": 4.272, "b": 10.645, "c": 14.199}, "sites": [["Y", "4c", 0, 0.1312, 0.25], ["Y", "8f", 0, 0.416, 0.1152], ["Au", "8f", 0, 0.2931, 0.5948], ["Si", "4c", 0, 0.8413, 0.25], ["Si", "8f", 0, 0.1006, 0.0398]], "relaxed_in": "r²SCAN", "starting_structure": "a calculated one from the Alexandria database"}, "values": {"sites": {"Y1": {"Vzz_1e21_V_per_m2": 3.11, "asymmetry": 0.85}, "Y2": {"Vzz_1e21_V_per_m2": 1.8, "asymmetry": 0.13}, "Au": {"Vzz_1e21_V_per_m2": 14.9, "asymmetry": 0.35, "Vzz_axis": "at 88° to its shortest bond (to Si)", "isotope": "197Au", "quadrupole_coupling_size_MHz": 198, "highest_NQR_line_MHz": 101}, "Si1": {"Vzz_1e21_V_per_m2": -3.65, "asymmetry": 0.73}, "Si2": {"Vzz_1e21_V_per_m2": 2.87, "asymmetry": 0.42}}}, "ground_state": {"method": "r²SCAN", "program": "dft", "energy_above_hull_meV_per_atom": 52, "magnetic_order": "ferromagnetic", "kind_of_order_is_decided_in_this_method": false}, "notes_on_the_results": {"notes": ["By Löwdin's projections in the DFT code, Au's d orbitals hold 9.53 electrons, and dxy + dx²−y² − (dxz + dyz)/2 − dz² is −0.04, with z along the axis of Vzz. These counts move charge from anions to cations, so they compare only between sites with like neighbours, and to about 0.03 electron. A positive imbalance makes Vzz more positive, but uneven p orbitals, which aren't counted, often outweigh it.", "The gradient at Au is less sure than the known error says. Those of linear gold(I) were 11 to 38% too small, and those of square-planar gold(III) up to 1.9 mm/s off, most of all where the measured one is near zero.", "At Y1, Y2, Si1 and Si2, a coarser mesh of k-points may change the gradient by up to a quarter, or by 0.04 × 10²¹ V/m² where it is small.", "Where the asymmetry is near 1, Vzz's sign and axis say little.", "The remaining notes are on the crystal's structure and ground state.", "The magnetic order is undecided, since the lowest states are too close to rank with confidence."]}, "run_times": {"this_property": ["r²SCAN single point with electric field gradients (16 atoms, 648 k-points, spin-polarised): 1.8 min on 16 vCPUs (Intel Xeon).", "r²SCAN single point with electric field gradients on a coarser k-mesh as a check (16 atoms, 288 k-points, spin-polarised): 4.0 min on 4 vCPUs (Intel Xeon).", "r²SCAN single point (16 atoms, 300 k-points, spin-polarised): 70 s on 16 vCPUs (AMD EPYC).", "Together these used 63 vCPU-minutes."]}}